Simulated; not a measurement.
{"material": "CoSn₂ on In₂AsP(001)", "family": "metallic compounds on III–V and II–VI semiconductors", "design": {"semiconductor": "In2AsP", "face": "(001)", "contact": "CoSn2"}, "name": "CoSn₂ on In₂AsP(001)", "semiconductor": "In2AsP", "semiconductor_face": "(001)", "contact": "CoSn2", "contact_structure": "relaxed from COD 1524261", "contact_space_group": "I4/mcm", "spin": "none, so any magnetic order is left out", "terminating_element": null, "segregated_element": null, "method": "Periodic cells of alternating semiconductor and contact, each with two interfaces and its own orientation of the contact, which takes the strain. The learned potential PET-MAD chose each cell's endings and arrangement. Our DFT code then relaxed all but the semiconductor's middle in r²SCAN (PAW, 480 eV). A barrier joins r²SCAN's Fermi level to the bulk's HSE06 band edges through the electrostatic potential in that middle, with spin–orbit coupling in the valence edge. It and the interface energy are means of the cell's two interfaces. The interface energy is against the bulk semiconductor and the strained contact, whose strain energy is the learned potential's, at the chemical potentials given, which are in the middle of any range that is left free, and against the pure element for any added atoms. That with no reservoir has each cell at the potentials that favour it least, of those that the two crystals allow with the difference between the two mixed elements held as given. A relaxation has settled once its forces are under 0.12 eV/Å and the next step promises under 0.03 eV, or once they are under 0.35 eV/Å and two steps have gained under 0.03 eV.", "check_against_measurements": {"summary": "This method failed its comparison with measurements on such contacts. Against 47 published barriers of cleanly laid contacts on III–V crystals, nearly all pure metals and two on an antimony-covered face, it was 0.30 eV off (root mean square), and 0.19 eV too low on average. The difference between two contacts on one crystal was 0.22 eV off, which is worse than the 0.17 eV of predicting none, though the difference between two semiconductors under one metal did beat that. These compounds, the ordered alloys and interface energies are unchecked. So these values are this method's, and aren't known to be a real contact's.", "properties": {}}, "notes": ["arsenic's chemical potential is against its layers as r²SCAN relaxed them, which lie much further apart than in grey arsenic", "every interface is clean and at 0 K; the search lets the outer 3 to 4 Å of each crystal mix, which for a reactive metal can take up most or all of the contact, as that may be only 11 Å thick", "the search is short and can miss the lowest arrangement, and the barriers have no image lowering or band bending", "the k-mesh is shifted to leave out the zone's centre, so states at a band's very edge aren't sampled; a negative barrier means that the Fermi level lies in the band, and its size is rough", "VASP supplied the band edges' small steps from the k-mesh to the true extrema, and the spin–orbit shift", "the two mixed elements' chemical potentials differ as the energies of formation of InAs and InP do, or as nearly as the contact allows", "In₂AsP is an ordered crystal, which stands for the alloy with equal parts"], "caution": "Some of these results are doubtful; see the notes after them.", "electron_barrier_eV": -0.03, "hole_barrier_eV": 0.78, "hse06_band_gap_eV": 0.75, "interface_energy_J_per_m2": 0.63, "interface_energy_with_no_reservoir_J_per_m2": 0.69, "values_are": "means over the cells", "cells_without_a_result": 0, "barrier_standard_error_eV": 0.08, "barrier_standard_error_is": "from the 0.14 eV by which such a contact's cells usually scatter", "chemical_potentials_against_the_elements_eV": {"In": -0.37, "As": -0.39, "P": -0.37, "Co": 0.03, "Sn": 0.03}, "cells": [{"contact_face": "(101)", "contact_strains_percent": [2.1, 1.0], "area_angstrom2": 108.3, "formula": "As30Co31In60P25Sn64", "electron_barrier_eV": -0.04, "hole_barrier_eV": 0.79, "interface_energy_J_per_m2": 0.59, "k_mesh": [4, 2, 1], "largest_force_eV_per_angstrom": 0.067, "relaxation_settled": true, "thickest_mixed_layer_angstrom": 0.0, "contact_atoms": 95, "contact_atoms_over_3.6_angstrom_from_the_semiconductors": 72, "structure_from_the_learned_potential": {"lattice_angstrom": [[8.495, 0.0, 0.0], [0.0, 12.744, 0.0], [-2.033, 0.599, 45.892]], "species": ["Sn", "Sn", "Sn", "Sn", "Co", "Co", "Co", "Co", "Sn", "Sn", "Sn", "Sn", "Sn", "Sn", "Sn", "Sn", "Co", "Co", "Co", "Co", "Sn", "Sn", "Sn", "Sn", "P", "In", "In", "In", "In", "In", "In", "As", "As", "As", "As", "As", "As", "In", "In", "In", "In", "In", "In", "P", "P", "P", "P", "P", "P", "In", "In", "In", "In", "In", "In", "As", "As", "As", "As", "As", "As", "In", "In", "In", "In", "In", "In", "P", "P", "P", "P", "P", "P", "In", "In", "In", "In", "In", "In", "As", "As", "As", "As", "As", "As", "In", "In", "In", "In", "In", "In", "P", "P", "P", "P", "P", "P", "In", "In", "In", "In", "In", "In", "As", "As", "As", "As", "As", "As", "In", "In", "In", "In", "In", "In", "P", "P", "P", "P", "P", "P", "In", "In", "In", "In", "In", "In", "As", "As", "As", "As", "As", "As", "In", "In", "In", "In", "In", "In", "Sn", "Sn", "Sn", "Sn", "Sn", "Sn", "Sn", "Co", "Co", "Co", "Sn", "Sn", "Sn", "Sn", "Sn", "Co", "Co", "Co", "Co", "Sn", "Sn", "Sn", "Sn", "Sn", "Sn", "Sn", "Sn", "Co", "Co", "Co", "Co", "Sn", "Sn", "Sn", "Sn", "Sn", "Sn", "Sn", "Sn", "Co", "Co", "Co", "Co", "Sn", "Sn", "Sn", "Sn", "Sn", "Sn", "Sn", "Sn", "Co", "Co", "Co", "Co", "Sn", "Sn", "Sn", "Sn", "Sn", "Sn", "Sn", "Sn", "Co", "Co", "Co", "Co", "Sn", "Sn", "Sn", "Sn"], "cartesian_positions_angstrom": [[0.637, 8.068, -16.822], [0.548, 1.708, -16.833], [4.855, 4.942, -16.77], [4.868, 11.257, -16.806], [2.2, 12.311, -16.554], [6.619, 2.802, -16.512], [2.374, 5.909, -16.459], [6.537, 9.154, -16.415], [4.087, 1.82, -16.121], [4.058, 8.124, -16.029], [8.205, 11.298, -16.041], [8.337, 4.932, -15.997], [2.362, 10.338, -14.747], [6.538, 0.693, -14.731], [2.414, 3.953, -14.635], [6.685, 7.151, -14.616], [4.061, 12.375, -14.615], [0.058, 9.121, -14.539], [8.363, 2.612, -14.358], [4.147, 6.052, -14.306], [1.861, 0.869, -14.265], [6.026, 3.856, -14.186], [1.697, 7.052, -14.102], [5.492, 10.232, -13.898], [7.92, 10.699, -13.131], [4.369, 7.941, -12.317], [4.183, 12.695, -12.127], [8.387, 0.328, -12.072], [8.513, 3.784, -12.104], [4.232, 4.829, -11.987], [0.035, 8.524, -11.867], [2.302, 8.504, -10.574], [2.102, 4.261, -10.531], [6.271, 0.076, -10.5], [2.077, 0.034, -10.511], [6.316, 8.388, -10.491], [6.402, 4.29, -10.514], [6.364, 10.609, -8.996], [6.348, 2.185, -8.93], [6.387, 6.344, -8.89], [2.13, 10.624, -8.965], [2.14, 2.144, -8.938], [2.112, 6.409, -8.961], [8.495, 10.62, -7.501], [8.495, 2.124, -7.501], [8.495, 6.372, -7.501], [4.247, 10.62, -7.501], [4.247, 2.124, -7.501], [4.247, 6.372, -7.501], [0.0, 0.0, -6.048], [0.0, 4.248, -6.048], [0.0, 8.496, -6.048], [4.247, 0.0, -6.048], [4.247, 4.248, -6.048], [4.247, 8.496, -6.048], [6.371, 12.744, -4.501], [6.371, 4.248, -4.501], [6.371, 8.496, -4.501], [2.124, 12.744, -4.501], [2.124, 4.248, -4.501], [2.124, 8.496, -4.501], [6.371, 10.62, -2.952], [6.371, 2.124, -2.952], [6.371, 6.372, -2.952], [2.124, 10.62, -2.952], [2.124, 2.124, -2.952], [2.124, 6.372, -2.952], [8.495, 10.62, -1.5], [8.495, 2.124, -1.5], [8.495, 6.372, -1.5], [4.247, 10.62, -1.5], [4.247, 2.124, -1.5], [4.247, 6.372, -1.5], [0.0, 0.0, -0.047], [0.0, 4.248, -0.047], [0.0, 8.496, -0.047], [4.247, 0.0, -0.047], [4.247, 4.248, -0.047], [4.247, 8.496, -0.047], [6.371, 12.744, 1.5], [6.371, 4.248, 1.5], [6.371, 8.496, 1.5], [2.124, 12.744, 1.5], [2.124, 4.248, 1.5], [2.124, 8.496, 1.5], [6.371, 10.62, 3.048], [6.371, 2.124, 3.048], [6.371, 6.372, 3.048], [2.124, 10.62, 3.048], [2.124, 2.124, 3.048], [2.124, 6.372, 3.048], [8.495, 10.62, 4.501], [8.495, 2.124, 4.501], [8.495, 6.372, 4.501], [4.247, 10.62, 4.501], [4.247, 2.124, 4.501], [4.247, 6.372, 4.501], [0.0, 0.0, 5.954], [0.0, 4.248, 5.954], [0.0, 8.496, 5.954], [4.247, 0.0, 5.954], [4.247, 4.248, 5.954], [4.247, 8.496, 5.954], [6.371, 12.744, 7.501], [6.371, 4.248, 7.501], [6.371, 8.496, 7.501], [2.124, 12.744, 7.501], [2.124, 4.248, 7.501], [2.124, 8.496, 7.501], [6.362, 10.632, 9.057], [6.365, 2.112, 9.042], [6.369, 6.374, 9.025], [2.124, 10.623, 9.05], [2.094, 2.119, 9.044], [2.14, 6.376, 9.041], [8.492, 6.381, 10.468], [4.231, 2.088, 10.484], [4.27, 6.371, 10.5], [0.003, 10.632, 10.515], [8.473, 2.078, 10.522], [4.236, 10.65, 10.53], [8.482, 4.253, 11.882], [4.255, 4.212, 11.897], [0.009, 8.492, 11.928], [4.335, 8.506, 11.936], [4.163, 0.026, 12.012], [8.468, 12.716, 12.027], [2.113, 4.224, 13.401], [2.175, 8.463, 13.452], [6.376, 4.22, 13.488], [6.433, 8.527, 13.548], [6.296, 12.692, 13.563], [2.069, 0.03, 13.684], [2.256, 6.322, 15.011], [6.516, 2.092, 15.05], [6.362, 6.336, 15.048], [2.175, 10.51, 15.095], [1.912, 2.27, 15.158], [6.219, 10.645, 15.265], [4.574, 8.665, 16.978], [4.34, 2.197, 17.002], [0.024, 11.562, 17.047], [0.309, 5.406, 17.004], [3.913, 5.459, 17.381], [8.177, 2.212, 17.438], [3.855, 11.726, 17.466], [2.085, 3.314, 17.524], [6.43, 6.619, 17.527], [2.115, 9.76, 17.537], [8.244, 8.487, 17.508], [6.463, 4.387, 18.88], [2.291, 7.551, 18.922], [2.15, 1.181, 18.969], [6.425, 10.784, 19.034], [8.126, 0.222, 19.331], [4.01, 3.377, 19.347], [4.03, 9.809, 19.393], [8.274, 6.554, 19.42], [5.713, 1.298, 19.628], [1.451, 4.457, 19.708], [5.694, 7.658, 19.723], [1.451, 10.834, 19.723], [4.056, 11.915, 20.989], [8.294, 2.338, 21.002], [4.08, 5.501, 20.989], [8.314, 8.692, 20.988], [5.785, 3.378, 21.366], [1.593, 6.56, 21.364], [5.805, 9.719, 21.415], [1.501, 0.186, 21.351], [3.245, 2.32, 21.666], [7.487, 5.49, 21.684], [3.254, 8.689, 21.686], [7.487, 11.88, 21.708], [5.857, 1.267, 23.012], [1.63, 4.454, 23.036], [5.884, 7.625, 23.054], [1.631, 10.817, 23.038], [7.595, 3.409, 23.385], [3.354, 6.582, 23.396], [7.625, 9.766, 23.386], [3.324, 0.216, 23.354], [5.067, 4.455, 23.72], [0.831, 7.635, 23.716], [5.056, 10.819, 23.715], [0.807, 1.268, 23.708], [3.456, 8.683, 25.076], [7.682, 11.875, 25.047], [3.434, 2.323, 25.044], [7.704, 5.509, 25.071], [5.13, 0.178, 25.365], [0.916, 3.367, 25.397], [5.168, 6.555, 25.417], [0.913, 9.736, 25.415], [2.626, 11.877, 25.738], [6.867, 2.329, 25.719], [2.64, 5.506, 25.755], [6.89, 8.693, 25.75], [5.26, 10.814, 27.093], [0.998, 1.264, 27.069], [5.276, 4.47, 27.091], [1.036, 7.635, 27.107], [6.938, 0.214, 27.343], [2.72, 3.383, 27.405], [6.984, 6.59, 27.428], [2.745, 9.76, 27.403], [4.433, 1.257, 27.748], [0.2, 4.427, 27.801], [4.466, 7.642, 27.832], [0.194, 10.811, 27.769]]}, "structure_relaxed_in_r2scan": {"lattice_angstrom": [[8.495, 0.0, 0.0], [0.0, 12.744, 0.0], [-2.021, 0.605, 45.963]], "species": ["Sn", "Sn", "Sn", "Sn", "Co", "Co", "Co", "Co", "Sn", "Sn", "Sn", "Sn", "Sn", "Sn", "Sn", "Sn", "Co", "Co", "Co", "Co", "Sn", "Sn", "Sn", "Sn", "P", "In", "In", "In", "In", "In", "In", "As", "As", "As", "As", "As", "As", "In", "In", "In", "In", "In", "In", "P", "P", "P", "P", "P", "P", "In", "In", "In", "In", "In", "In", "As", "As", "As", "As", "As", "As", "In", "In", "In", "In", "In", "In", "P", "P", "P", "P", "P", "P", "In", "In", "In", "In", "In", "In", "As", "As", "As", "As", "As", "As", "In", "In", "In", "In", "In", "In", "P", "P", "P", "P", "P", "P", "In", "In", "In", "In", "In", "In", "As", "As", "As", "As", "As", "As", "In", "In", "In", "In", "In", "In", "P", "P", "P", "P", "P", "P", "In", "In", "In", "In", "In", "In", "As", "As", "As", "As", "As", "As", "In", "In", "In", "In", "In", "In", "Sn", "Sn", "Sn", "Sn", "Sn", "Sn", "Sn", "Co", "Co", "Co", "Sn", "Sn", "Sn", "Sn", "Sn", "Co", "Co", "Co", "Co", "Sn", "Sn", "Sn", "Sn", "Sn", "Sn", "Sn", "Sn", "Co", "Co", "Co", "Co", "Sn", "Sn", "Sn", "Sn", "Sn", "Sn", "Sn", "Sn", "Co", "Co", "Co", "Co", "Sn", "Sn", "Sn", "Sn", "Sn", "Sn", "Sn", "Sn", "Co", "Co", "Co", "Co", "Sn", "Sn", "Sn", "Sn", "Sn", "Sn", "Sn", "Sn", "Co", "Co", "Co", "Co", "Sn", "Sn", "Sn", "Sn"], "cartesian_positions_angstrom": [[0.61, 8.072, -16.849], [0.553, 1.697, -16.859], [4.835, 4.919, -16.783], [4.85, 11.253, -16.845], [2.207, 12.317, -16.575], [6.627, 2.805, -16.536], [2.34, 5.898, -16.498], [6.531, 9.166, -16.396], [4.103, 1.783, -16.162], [4.078, 8.1, -16.09], [8.204, 11.284, -16.09], [8.309, 4.914, -16.064], [2.37, 10.373, -14.776], [6.566, 0.683, -14.784], [2.381, 3.957, -14.656], [6.693, 7.163, -14.631], [4.099, 12.336, -14.606], [0.105, 9.134, -14.532], [8.406, 2.526, -14.272], [4.073, 6.018, -14.296], [1.939, 0.883, -14.299], [6.071, 3.818, -14.187], [1.748, 7.14, -14.171], [5.542, 10.227, -13.928], [7.954, 10.701, -13.094], [4.415, 7.952, -12.364], [4.173, 12.733, -12.137], [8.372, 0.373, -12.108], [8.522, 3.785, -12.079], [4.232, 4.836, -11.997], [0.019, 8.523, -11.87], [2.318, 8.506, -10.597], [2.116, 4.257, -10.505], [6.275, 0.052, -10.507], [2.053, 0.037, -10.526], [6.306, 8.388, -10.472], [6.394, 4.282, -10.512], [6.364, 10.599, -8.994], [6.347, 2.163, -8.942], [6.387, 6.336, -8.893], [2.127, 10.616, -8.984], [2.139, 2.129, -8.94], [2.115, 6.421, -8.972], [8.495, 10.62, -7.501], [8.495, 2.124, -7.501], [8.495, 6.372, -7.501], [4.247, 10.62, -7.501], [4.247, 2.124, -7.501], [4.247, 6.372, -7.501], [0.0, 0.0, -6.048], [0.0, 4.248, -6.048], [0.0, 8.496, -6.048], [4.247, 0.0, -6.048], [4.247, 4.248, -6.048], [4.247, 8.496, -6.048], [6.371, 12.744, -4.501], [6.371, 4.248, -4.501], [6.371, 8.496, -4.501], [2.124, 12.744, -4.501], [2.124, 4.248, -4.501], [2.124, 8.496, -4.501], [6.371, 10.62, -2.952], [6.371, 2.124, -2.952], [6.371, 6.372, -2.952], [2.124, 10.62, -2.952], [2.124, 2.124, -2.952], [2.124, 6.372, -2.952], [8.495, 10.62, -1.5], [8.495, 2.124, -1.5], [8.495, 6.372, -1.5], [4.247, 10.62, -1.5], [4.247, 2.124, -1.5], [4.247, 6.372, -1.5], [0.0, 0.0, -0.047], [0.0, 4.248, -0.047], [0.0, 8.496, -0.047], [4.247, 0.0, -0.047], [4.247, 4.248, -0.047], [4.247, 8.496, -0.047], [6.371, 12.744, 1.5], [6.371, 4.248, 1.5], [6.371, 8.496, 1.5], [2.124, 12.744, 1.5], [2.124, 4.248, 1.5], [2.124, 8.496, 1.5], [6.371, 10.62, 3.048], [6.371, 2.124, 3.048], [6.371, 6.372, 3.048], [2.124, 10.62, 3.048], [2.124, 2.124, 3.048], [2.124, 6.372, 3.048], [8.495, 10.62, 4.501], [8.495, 2.124, 4.501], [8.495, 6.372, 4.501], [4.247, 10.62, 4.501], [4.247, 2.124, 4.501], [4.247, 6.372, 4.501], [0.0, 0.0, 5.954], [0.0, 4.248, 5.954], [0.0, 8.496, 5.954], [4.247, 0.0, 5.954], [4.247, 4.248, 5.954], [4.247, 8.496, 5.954], [6.371, 12.744, 7.501], [6.371, 4.248, 7.501], [6.371, 8.496, 7.501], [2.124, 12.744, 7.501], [2.124, 4.248, 7.501], [2.124, 8.496, 7.501], [6.359, 10.63, 9.063], [6.364, 2.112, 9.05], [6.366, 6.372, 9.032], [2.122, 10.622, 9.054], [2.094, 2.118, 9.051], [2.138, 6.374, 9.05], [8.486, 6.377, 10.462], [4.227, 2.096, 10.483], [4.266, 6.372, 10.497], [-0.001, 10.632, 10.505], [8.472, 2.083, 10.517], [4.233, 10.651, 10.522], [8.469, 4.253, 11.894], [4.248, 4.217, 11.911], [-0.008, 8.49, 11.923], [4.322, 8.507, 11.941], [4.169, 0.029, 12.014], [8.47, 12.714, 12.023], [2.103, 4.255, 13.403], [2.152, 8.443, 13.429], [6.361, 4.22, 13.486], [6.419, 8.56, 13.543], [6.307, 12.689, 13.548], [2.066, 0.027, 13.66], [2.216, 6.337, 15.062], [6.52, 2.082, 15.058], [6.373, 6.356, 15.035], [2.187, 10.491, 15.07], [1.904, 2.28, 15.141], [6.164, 10.663, 15.292], [4.509, 8.609, 16.965], [4.312, 2.149, 16.993], [0.032, 11.495, 17.047], [0.252, 5.385, 16.97], [3.946, 5.431, 17.372], [8.168, 2.236, 17.431], [3.872, 11.685, 17.408], [2.095, 3.323, 17.515], [6.421, 6.638, 17.508], [2.095, 9.742, 17.514], [8.266, 8.441, 17.495], [6.481, 4.431, 18.906], [2.306, 7.551, 18.934], [2.13, 1.212, 18.983], [6.429, 10.823, 19.069], [8.138, 0.222, 19.283], [4.045, 3.386, 19.335], [4.055, 9.823, 19.385], [8.291, 6.55, 19.416], [5.733, 1.327, 19.652], [1.461, 4.466, 19.687], [5.706, 7.671, 19.712], [1.484, 10.834, 19.709], [4.067, 11.925, 20.997], [8.31, 2.334, 21.017], [4.09, 5.5, 20.999], [8.329, 8.696, 20.985], [5.796, 3.386, 21.396], [1.604, 6.566, 21.369], [5.807, 9.735, 21.43], [1.521, 0.188, 21.346], [3.262, 2.319, 21.678], [7.502, 5.489, 21.707], [3.277, 8.688, 21.694], [7.521, 11.874, 21.714], [5.868, 1.274, 23.036], [1.636, 4.464, 23.056], [5.894, 7.631, 23.07], [1.64, 10.818, 23.056], [7.603, 3.407, 23.408], [3.36, 6.586, 23.423], [7.629, 9.765, 23.397], [3.316, 0.216, 23.368], [5.067, 4.467, 23.74], [0.833, 7.652, 23.729], [5.057, 10.831, 23.734], [0.81, 1.276, 23.724], [3.458, 8.678, 25.1], [7.692, 11.868, 25.066], [3.436, 2.314, 25.065], [7.701, 5.502, 25.097], [5.136, 0.186, 25.395], [0.921, 3.38, 25.437], [5.158, 6.558, 25.454], [0.916, 9.743, 25.447], [2.631, 11.868, 25.752], [6.876, 2.33, 25.744], [2.637, 5.501, 25.781], [6.891, 8.689, 25.757], [5.262, 10.818, 27.119], [1.004, 1.265, 27.09], [5.273, 4.474, 27.111], [1.026, 7.634, 27.126], [6.954, 0.213, 27.366], [2.734, 3.382, 27.443], [6.976, 6.606, 27.449], [2.747, 9.751, 27.438], [4.444, 1.259, 27.773], [0.194, 4.428, 27.828], [4.456, 7.645, 27.861], [0.196, 10.813, 27.806]]}}, {"contact_face": "(110)", "contact_strains_percent": [4.3, -4.8], "area_angstrom2": 72.2, "formula": "As21Co25In40P20Sn41", "electron_barrier_eV": -0.04, "hole_barrier_eV": 0.79, "interface_energy_J_per_m2": 0.66, "k_mesh": [4, 4, 1], "largest_force_eV_per_angstrom": 0.088, "relaxation_settled": true, "thickest_mixed_layer_angstrom": 0.0, "contact_atoms": 66, "contact_atoms_over_3.6_angstrom_from_the_semiconductors": 42, "structure_from_the_learned_potential": {"lattice_angstrom": [[0.0, 8.496, 0.0], [-8.495, -4.248, 0.0], [-3.651, -4.276, 46.39]], "species": ["Sn", "Sn", "Sn", "Sn", "Sn", "Sn", "Sn", "Sn", "Co", "Co", "Co", "Co", "Sn", "Sn", "Co", "Co", "Sn", "Co", "P", "P", "P", "P", "In", "In", "In", "In", "As", "As", "As", "As", "In", "In", "In", "In", "P", "P", "P", "P", "In", "In", "In", "In", "As", "As", "As", "As", "In", "In", "In", "In", "P", "P", "P", "P", "In", "In", "In", "In", "As", "As", "As", "As", "In", "In", "In", "In", "P", "P", "P", "P", "In", "In", "In", "In", "As", "As", "As", "As", "In", "In", "In", "In", "P", "P", "P", "P", "In", "In", "In", "In", "As", "As", "As", "As", "In", "In", "In", "In", "As", "Sn", "Sn", "Sn", "Co", "Co", "Co", "Co", "Co", "Co", "Sn", "Sn", "Sn", "Sn", "Sn", "Sn", "Sn", "Sn", "Sn", "Sn", "Sn", "Sn", "Co", "Co", "Co", "Co", "Co", "Co", "Sn", "Sn", "Sn", "Sn", "Sn", "Sn", "Sn", "Sn", "Sn", "Sn", "Sn", "Sn", "Co", "Co", "Co", "Co", "Co", "Co", "Sn", "Sn", "Sn"], "cartesian_positions_angstrom": [[-4.785, -1.476, -17.8], [-4.782, 1.499, -17.798], [-2.048, 5.723, -17.732], [-2.05, 2.802, -17.728], [-7.704, -2.806, -17.634], [-7.7, 2.834, -17.627], [-7.743, 0.01, -16.167], [-5.127, 4.26, -15.959], [-0.621, 6.313, -15.6], [-0.618, 2.204, -15.598], [-3.523, 2.163, -15.551], [-3.521, 6.361, -15.551], [-1.86, 0.012, -15.534], [-4.93, 0.012, -15.134], [-6.277, 2.155, -15.02], [-6.273, -2.134, -15.01], [-2.061, 4.26, -14.724], [-7.921, 4.257, -14.598], [-8.004, 2.205, -13.753], [-8.005, -2.188, -13.75], [-4.548, 2.192, -13.571], [-4.542, -2.18, -13.571], [-8.451, 0.007, -12.174], [-8.407, 4.254, -12.039], [-4.307, 0.008, -12.013], [-4.33, 4.257, -11.996], [-2.101, 0.005, -10.58], [-2.101, 4.252, -10.573], [-6.416, 0.007, -10.471], [-6.386, 4.254, -10.397], [-6.376, -2.095, -8.909], [-6.376, 2.108, -8.909], [-2.116, 6.371, -8.975], [-2.116, 2.135, -8.974], [-4.247, -2.124, -7.501], [-4.247, 2.124, -7.501], [0.0, 6.372, -7.501], [0.0, 2.124, -7.501], [-4.247, 0.0, -6.048], [-4.247, 4.248, -6.048], [0.0, 0.0, -6.048], [0.0, 4.248, -6.048], [-6.371, 0.0, -4.501], [-6.371, 4.248, -4.501], [-2.124, 0.0, -4.501], [-2.124, 4.248, -4.501], [-6.371, -2.124, -2.952], [-6.371, 2.124, -2.952], [-2.124, 6.372, -2.952], [-2.124, 2.124, -2.952], [-4.247, -2.124, -1.5], [-4.247, 2.124, -1.5], [0.0, 6.372, -1.5], [0.0, 2.124, -1.5], [-4.247, 0.0, -0.047], [-4.247, 4.248, -0.047], [0.0, 0.0, -0.047], [0.0, 4.248, -0.047], [-6.371, 0.0, 1.5], [-6.371, 4.248, 1.5], [-2.124, 0.0, 1.5], [-2.124, 4.248, 1.5], [-6.371, -2.124, 3.048], [-6.371, 2.124, 3.048], [-2.124, 6.372, 3.048], [-2.124, 2.124, 3.048], [-4.247, -2.124, 4.501], [-4.247, 2.124, 4.501], [0.0, 6.372, 4.501], [0.0, 2.124, 4.501], [-4.247, 0.0, 5.954], [-4.247, 4.248, 5.954], [0.0, 0.0, 5.954], [0.0, 4.248, 5.954], [-6.371, 0.0, 7.501], [-6.371, 4.248, 7.501], [-2.124, 0.0, 7.501], [-2.124, 4.248, 7.501], [-6.409, -2.127, 9.043], [-6.413, 2.128, 9.043], [-2.093, 6.376, 9.043], [-2.097, 2.121, 9.043], [-4.256, 2.118, 10.431], [-4.248, 6.365, 10.431], [-0.005, 2.139, 10.572], [-0.005, 6.341, 10.582], [-4.345, -0.006, 11.838], [-4.157, 4.241, 11.839], [-8.501, 4.243, 12.004], [-8.502, -0.011, 12.107], [-2.256, 0.006, 13.421], [-6.249, 4.256, 13.418], [-6.304, -0.031, 13.592], [-2.2, 4.216, 13.597], [-5.848, 2.228, 15.015], [-2.654, 6.473, 15.02], [-5.822, -2.254, 15.071], [-2.678, 1.992, 15.076], [-8.501, 2.631, 15.912], [-8.499, -3.252, 16.109], [-5.616, 0.0, 16.997], [-2.893, 4.247, 17.008], [-4.204, 6.392, 17.254], [-4.307, 2.141, 17.251], [-1.44, 6.263, 17.626], [-7.068, 2.014, 17.625], [-1.554, 2.196, 17.65], [-6.953, -2.051, 17.647], [-2.697, -0.023, 18.023], [-5.81, 4.225, 18.019], [-0.006, 4.191, 18.177], [-8.499, -2.839, 19.689], [-0.007, 7.046, 19.721], [-5.642, 1.451, 19.783], [-2.848, 5.699, 19.795], [-2.869, 2.776, 19.805], [-5.622, -1.471, 19.792], [-5.675, 4.234, 21.175], [-8.499, -0.023, 21.2], [-2.82, -0.014, 21.195], [-4.246, 6.356, 21.952], [-7.091, 2.112, 21.977], [-1.41, 2.103, 22.018], [-7.089, -2.147, 21.982], [-1.408, 6.357, 22.013], [-4.252, 2.114, 21.953], [-5.667, -0.016, 22.71], [-8.496, 4.232, 22.707], [-2.83, 4.233, 22.735], [-8.504, -1.451, 24.213], [-2.83, 7.043, 24.216], [-5.658, 2.801, 24.182], [-5.656, -2.828, 24.184], [-8.502, 1.42, 24.212], [-2.83, 1.425, 24.218], [-8.508, 4.232, 25.686], [-2.826, 4.232, 25.738], [-5.656, -0.015, 25.691], [-7.066, -2.131, 26.36], [-1.427, 6.357, 26.523], [-4.252, 2.102, 26.399], [-1.428, 2.106, 26.528], [-4.254, 6.364, 26.402], [-7.066, 2.1, 26.36], [-8.503, -0.016, 27.212], [-2.833, -0.015, 27.224], [-5.658, 4.233, 27.176]]}, "structure_relaxed_in_r2scan": {"lattice_angstrom": [[0.0, 8.496, 0.0], [-8.495, -4.248, 0.0], [-3.683, -4.267, 46.435]], "species": ["Sn", "Sn", "Sn", "Sn", "Sn", "Sn", "Sn", "Sn", "Co", "Co", "Co", "Co", "Sn", "Sn", "Co", "Co", "Sn", "Co", "P", "P", "P", "P", "In", "In", "In", "In", "As", "As", "As", "As", "In", "In", "In", "In", "P", "P", "P", "P", "In", "In", "In", "In", "As", "As", "As", "As", "In", "In", "In", "In", "P", "P", "P", "P", "In", "In", "In", "In", "As", "As", "As", "As", "In", "In", "In", "In", "P", "P", "P", "P", "In", "In", "In", "In", "As", "As", "As", "As", "In", "In", "In", "In", "P", "P", "P", "P", "In", "In", "In", "In", "As", "As", "As", "As", "In", "In", "In", "In", "As", "Sn", "Sn", "Sn", "Co", "Co", "Co", "Co", "Co", "Co", "Sn", "Sn", "Sn", "Sn", "Sn", "Sn", "Sn", "Sn", "Sn", "Sn", "Sn", "Sn", "Co", "Co", "Co", "Co", "Co", "Co", "Sn", "Sn", "Sn", "Sn", "Sn", "Sn", "Sn", "Sn", "Sn", "Sn", "Sn", "Sn", "Co", "Co", "Co", "Co", "Co", "Co", "Sn", "Sn", "Sn"], "cartesian_positions_angstrom": [[-4.77, -1.511, -17.791], [-4.766, 1.52, -17.796], [-2.02, 5.732, -17.728], [-2.029, 2.771, -17.733], [-7.642, -2.817, -17.632], [-7.641, 2.828, -17.636], [-7.728, 0.004, -16.182], [-5.107, 4.252, -15.935], [-0.575, 6.334, -15.654], [-0.592, 2.181, -15.653], [-3.519, 2.156, -15.521], [-3.506, 6.346, -15.528], [-1.837, 0.006, -15.573], [-4.899, 0.007, -15.172], [-6.246, 2.138, -15.01], [-6.225, -2.126, -15.018], [-1.971, 4.256, -14.705], [-7.91, 4.258, -14.653], [-7.991, 2.238, -13.783], [-7.979, -2.216, -13.798], [-4.559, 2.193, -13.572], [-4.542, -2.177, -13.576], [-8.534, 0.004, -12.247], [-8.419, 4.26, -12.08], [-4.316, 0.004, -12.012], [-4.327, 4.256, -11.988], [-2.102, 0.006, -10.581], [-2.119, 4.251, -10.539], [-6.467, 0.004, -10.519], [-6.405, 4.254, -10.413], [-6.378, -2.084, -8.936], [-6.378, 2.092, -8.938], [-2.12, 6.369, -8.976], [-2.12, 2.134, -8.975], [-4.247, -2.124, -7.501], [-4.247, 2.124, -7.501], [0.0, 6.372, -7.501], [0.0, 2.124, -7.501], [-4.247, 0.0, -6.048], [-4.247, 4.248, -6.048], [0.0, 0.0, -6.048], [0.0, 4.248, -6.048], [-6.371, 0.0, -4.501], [-6.371, 4.248, -4.501], [-2.124, 0.0, -4.501], [-2.124, 4.248, -4.501], [-6.371, -2.124, -2.952], [-6.371, 2.124, -2.952], [-2.124, 6.372, -2.952], [-2.124, 2.124, -2.952], [-4.247, -2.124, -1.5], [-4.247, 2.124, -1.5], [0.0, 6.372, -1.5], [0.0, 2.124, -1.5], [-4.247, 0.0, -0.047], [-4.247, 4.248, -0.047], [0.0, 0.0, -0.047], [0.0, 4.248, -0.047], [-6.371, 0.0, 1.5], [-6.371, 4.248, 1.5], [-2.124, 0.0, 1.5], [-2.124, 4.248, 1.5], [-6.371, -2.124, 3.048], [-6.371, 2.124, 3.048], [-2.124, 6.372, 3.048], [-2.124, 2.124, 3.048], [-4.247, -2.124, 4.501], [-4.247, 2.124, 4.501], [0.0, 6.372, 4.501], [0.0, 2.124, 4.501], [-4.247, 0.0, 5.954], [-4.247, 4.248, 5.954], [0.0, 0.0, 5.954], [0.0, 4.248, 5.954], [-6.371, 0.0, 7.501], [-6.371, 4.248, 7.501], [-2.124, 0.0, 7.501], [-2.124, 4.248, 7.501], [-6.401, -2.128, 9.05], [-6.401, 2.128, 9.05], [-2.097, 6.375, 9.05], [-2.096, 2.12, 9.049], [-4.248, 2.119, 10.433], [-4.248, 6.367, 10.436], [-0.001, 2.14, 10.562], [-0.002, 6.35, 10.565], [-4.347, -0.005, 11.86], [-4.145, 4.241, 11.859], [-8.496, 4.245, 12.003], [-8.496, -0.004, 12.096], [-2.244, 0.012, 13.42], [-6.25, 4.261, 13.414], [-6.318, -0.02, 13.589], [-2.178, 4.23, 13.591], [-5.841, 2.233, 15.038], [-2.651, 6.48, 15.045], [-5.82, -2.247, 15.086], [-2.682, 2.005, 15.092], [-8.494, 2.661, 15.945], [-8.496, -3.223, 16.111], [-5.59, -0.007, 17.051], [-2.908, 4.245, 17.069], [-4.19, 6.389, 17.228], [-4.31, 2.141, 17.238], [-1.453, 6.267, 17.628], [-7.035, 2.012, 17.619], [-1.57, 2.195, 17.638], [-6.931, -2.055, 17.643], [-2.683, -0.02, 18.017], [-5.818, 4.226, 18.004], [-0.0, 4.192, 18.142], [-8.494, -2.829, 19.677], [0.002, 7.033, 19.717], [-5.637, 1.459, 19.792], [-2.839, 5.707, 19.802], [-2.855, 2.75, 19.805], [-5.626, -1.5, 19.794], [-5.671, 4.231, 21.187], [-8.506, -0.028, 21.194], [-2.825, -0.015, 21.217], [-4.242, 6.349, 21.954], [-7.092, 2.108, 21.981], [-1.413, 2.104, 22.031], [-7.085, -2.146, 21.98], [-1.413, 6.35, 22.014], [-4.26, 2.11, 21.944], [-5.681, -0.018, 22.706], [-8.497, 4.229, 22.706], [-2.822, 4.227, 22.734], [-8.501, -1.465, 24.226], [-2.829, 7.031, 24.231], [-5.668, 2.784, 24.186], [-5.665, -2.814, 24.183], [-8.504, 1.434, 24.232], [-2.828, 1.434, 24.232], [-8.523, 4.23, 25.726], [-2.828, 4.229, 25.77], [-5.646, -0.013, 25.72], [-7.067, -2.128, 26.404], [-1.44, 6.357, 26.567], [-4.258, 2.106, 26.411], [-1.435, 2.1, 26.558], [-4.258, 6.355, 26.395], [-7.067, 2.108, 26.399], [-8.496, -0.016, 27.2], [-2.847, -0.019, 27.242], [-5.672, 4.234, 27.13]]}}, {"contact_face": "(301)", "contact_strains_percent": [3.1, -4.8], "area_angstrom2": 54.1, "formula": "As15Co14In30P15Sn27", "electron_barrier_eV": -0.02, "hole_barrier_eV": 0.77, "interface_energy_J_per_m2": 0.63, "rough_electron_barriers_at_the_semiconductors_upper_and_lower_faces_from_the_field_in_its_middle_eV": [-0.08, 0.05], "k_mesh": [6, 4, 1], "largest_force_eV_per_angstrom": 0.102, "relaxation_settled": true, "thickest_mixed_layer_angstrom": 0.6, "contact_atoms": 41, "contact_atoms_over_3.6_angstrom_from_the_semiconductors": 24, "structure_from_the_learned_potential": {"lattice_angstrom": [[4.247, 4.248, 0.0], [-8.495, 4.248, 0.0], [0.904, -1.302, 44.046]], "species": ["Co", "Sn", "Sn", "Co", "Sn", "Sn", "Co", "Sn", "Sn", "Co", "Sn", "P", "Co", "P", "In", "In", "In", "As", "As", "As", "In", "In", "In", "P", "P", "P", "In", "In", "In", "As", "As", "As", "In", "In", "In", "P", "P", "P", "In", "In", "In", "As", "As", "As", "In", "In", "In", "P", "P", "P", "In", "In", "In", "As", "As", "As", "In", "In", "In", "P", "P", "P", "In", "In", "In", "As", "As", "As", "In", "In", "In", "P", "Sn", "Sn", "Co", "Sn", "Sn", "Co", "Sn", "Sn", "Co", "Sn", "Sn", "Co", "Sn", "Sn", "Co", "Sn", "Sn", "Co", "Sn", "Sn", "Co", "Sn", "Sn", "Co", "Sn", "Sn", "Co", "Sn", "Sn"], "cartesian_positions_angstrom": [[-6.463, 3.355, -17.637], [-3.866, 3.613, -17.167], [1.771, 4.985, -17.106], [0.23, 0.939, -16.554], [-4.225, 6.844, -16.137], [-1.355, 5.466, -15.959], [-1.666, 2.855, -15.85], [-6.202, 4.488, -15.073], [0.777, 3.138, -14.877], [-3.673, 4.679, -14.716], [-1.028, 0.754, -14.279], [-3.05, 2.64, -14.283], [-0.81, 6.775, -13.782], [-2.913, 6.29, -13.43], [-0.101, 4.701, -12.325], [-4.178, 4.177, -11.987], [-4.188, 8.069, -11.886], [2.017, 4.222, -10.606], [-2.026, 4.211, -10.509], [-6.318, 4.334, -10.439], [-2.113, 6.361, -8.957], [-6.399, 6.455, -8.914], [-2.106, 2.077, -8.974], [-4.247, 2.124, -7.501], [-4.247, 6.372, -7.501], [0.0, 2.124, -7.501], [-4.247, 4.248, -6.048], [0.0, 0.0, -6.048], [0.0, 4.248, -6.048], [-6.371, 4.248, -4.501], [2.124, 4.248, -4.501], [-2.124, 4.248, -4.501], [-2.124, 6.372, -2.952], [-6.371, 6.372, -2.952], [-2.124, 2.124, -2.952], [-4.247, 2.124, -1.5], [-4.247, 6.372, -1.5], [0.0, 2.124, -1.5], [-4.247, 4.248, -0.047], [0.0, 0.0, -0.047], [0.0, 4.248, -0.047], [-6.371, 4.248, 1.5], [2.124, 4.248, 1.5], [-2.124, 4.248, 1.5], [-2.124, 6.372, 3.048], [-6.371, 6.372, 3.048], [-2.124, 2.124, 3.048], [-4.247, 2.124, 4.501], [-4.247, 6.372, 4.501], [0.0, 2.124, 4.501], [-4.247, 4.248, 5.954], [0.0, 0.0, 5.954], [0.0, 4.248, 5.954], [-6.371, 4.248, 7.501], [2.124, 4.248, 7.501], [-2.124, 4.248, 7.501], [-2.153, 6.372, 9.031], [-6.37, 6.378, 9.05], [-2.114, 2.12, 9.04], [-0.016, 6.328, 10.46], [0.004, 2.126, 10.518], [-4.251, 6.402, 10.529], [-4.249, 4.207, 11.852], [-0.009, 4.251, 11.97], [0.016, 0.04, 12.01], [-2.192, 4.115, 13.468], [-6.28, 4.219, 13.523], [2.106, 4.233, 13.553], [-2.457, 6.27, 14.927], [-6.15, 6.343, 15.077], [-2.102, 2.063, 15.19], [-4.141, 7.42, 16.528], [0.19, 2.311, 17.036], [-1.331, 4.946, 17.267], [-5.805, 6.602, 17.713], [-3.3, 2.521, 17.917], [-6.137, 4.054, 18.016], [0.699, 4.271, 18.778], [3.275, 4.621, 18.953], [-3.724, 5.999, 19.085], [-1.166, 6.194, 19.566], [1.483, 2.099, 20.07], [-1.369, 3.512, 20.09], [-7.259, 3.78, 20.575], [1.044, 5.397, 21.056], [-4.618, 3.959, 21.022], [-0.582, 1.356, 21.567], [-2.226, 5.828, 22.015], [-5.042, 7.235, 22.021], [-2.443, 3.201, 22.508], [-6.884, 4.83, 23.015], [0.183, 3.408, 23.027], [-4.272, 5.048, 23.49], [-1.663, 0.998, 23.981], [-4.492, 2.443, 23.98], [2.387, 2.626, 24.493], [-2.074, 4.277, 24.966], [-3.504, 7.097, 25.0], [0.538, 4.492, 25.451], [-5.359, 4.696, 25.987], [0.352, 1.858, 25.92]]}, "structure_relaxed_in_r2scan": {"lattice_angstrom": [[4.247, 4.248, 0.0], [-8.495, 4.248, 0.0], [0.848, -1.303, 44.078]], "species": ["Co", "Sn", "Sn", "Co", "Sn", "Sn", "Co", "Sn", "Sn", "Co", "Sn", "P", "Co", "P", "In", "In", "In", "As", "As", "As", "In", "In", "In", "P", "P", "P", "In", "In", "In", "As", "As", "As", "In", "In", "In", "P", "P", "P", "In", "In", "In", "As", "As", "As", "In", "In", "In", "P", "P", "P", "In", "In", "In", "As", "As", "As", "In", "In", "In", "P", "P", "P", "In", "In", "In", "As", "As", "As", "In", "In", "In", "P", "Sn", "Sn", "Co", "Sn", "Sn", "Co", "Sn", "Sn", "Co", "Sn", "Sn", "Co", "Sn", "Sn", "Co", "Sn", "Sn", "Co", "Sn", "Sn", "Co", "Sn", "Sn", "Co", "Sn", "Sn", "Co", "Sn", "Sn"], "cartesian_positions_angstrom": [[-6.432, 3.372, -17.63], [-3.855, 3.636, -17.194], [1.804, 5.019, -17.131], [0.246, 0.959, -16.524], [-4.237, 6.893, -16.099], [-1.385, 5.487, -15.996], [-1.664, 2.868, -15.841], [-6.155, 4.474, -15.122], [0.802, 3.176, -14.904], [-3.656, 4.725, -14.715], [-0.987, 0.859, -14.235], [-3.155, 2.621, -14.405], [-0.847, 6.679, -13.76], [-2.966, 6.303, -13.377], [-0.102, 4.678, -12.313], [-4.183, 4.103, -12.039], [-4.187, 8.122, -11.885], [2.023, 4.21, -10.595], [-2.044, 4.188, -10.511], [-6.301, 4.328, -10.444], [-2.113, 6.355, -8.978], [-6.399, 6.437, -8.92], [-2.106, 2.064, -8.972], [-4.247, 2.124, -7.501], [-4.247, 6.372, -7.501], [0.0, 2.124, -7.501], [-4.247, 4.248, -6.048], [0.0, 0.0, -6.048], [0.0, 4.248, -6.048], [-6.371, 4.248, -4.501], [2.124, 4.248, -4.501], [-2.124, 4.248, -4.501], [-2.124, 6.372, -2.952], [-6.371, 6.372, -2.952], [-2.124, 2.124, -2.952], [-4.247, 2.124, -1.5], [-4.247, 6.372, -1.5], [0.0, 2.124, -1.5], [-4.247, 4.248, -0.047], [0.0, 0.0, -0.047], [0.0, 4.248, -0.047], [-6.371, 4.248, 1.5], [2.124, 4.248, 1.5], [-2.124, 4.248, 1.5], [-2.124, 6.372, 3.048], [-6.371, 6.372, 3.048], [-2.124, 2.124, 3.048], [-4.247, 2.124, 4.501], [-4.247, 6.372, 4.501], [0.0, 2.124, 4.501], [-4.247, 4.248, 5.954], [0.0, 0.0, 5.954], [0.0, 4.248, 5.954], [-6.371, 4.248, 7.501], [2.124, 4.248, 7.501], [-2.124, 4.248, 7.501], [-2.147, 6.37, 9.039], [-6.36, 6.376, 9.057], [-2.11, 2.119, 9.045], [-0.01, 6.326, 10.457], [0.009, 2.127, 10.51], [-4.242, 6.404, 10.526], [-4.241, 4.205, 11.858], [-0.002, 4.246, 11.972], [0.016, 0.041, 12.016], [-2.178, 4.131, 13.46], [-6.276, 4.231, 13.512], [2.11, 4.238, 13.554], [-2.4, 6.287, 14.943], [-6.134, 6.339, 15.082], [-2.064, 2.083, 15.193], [-4.124, 7.451, 16.499], [0.21, 2.287, 17.041], [-1.312, 4.94, 17.27], [-5.765, 6.583, 17.687], [-3.296, 2.504, 17.915], [-6.129, 4.046, 18.054], [0.703, 4.259, 18.769], [3.283, 4.584, 18.939], [-3.706, 5.989, 19.084], [-1.159, 6.199, 19.579], [1.489, 2.088, 20.06], [-1.344, 3.52, 20.105], [-7.252, 3.784, 20.587], [1.06, 5.399, 21.053], [-4.618, 3.952, 21.02], [-0.578, 1.34, 21.567], [-2.237, 5.832, 22.02], [-5.029, 7.234, 22.031], [-2.435, 3.216, 22.518], [-6.89, 4.854, 23.026], [0.165, 3.411, 23.028], [-4.286, 5.044, 23.518], [-1.691, 1.001, 23.982], [-4.497, 2.45, 23.993], [2.37, 2.642, 24.525], [-2.101, 4.304, 24.976], [-3.521, 7.097, 25.029], [0.489, 4.513, 25.453], [-5.41, 4.705, 26.014], [0.303, 1.898, 25.944]]}}], "notes_on_the_results": {"notes": ["at electron barriers under 0.10 eV the Fermi level is inside r²SCAN's own conduction band, whose electrons may hold the barrier up", "the search could add or remove atoms at the chemical potentials given, as if from a reservoir, and the interface energy includes what that gained; had the two crystals been their only source, with pure elements left over or the alloy's proportions shifted, the same cells would give 0.69 J/m², or less if those elements reacted in turn", "along (001) this ordered alloy is a stack of pure planes, and the search tried only three of each face's four endings, so which parent compound's layer meets the contact, and a surplus of up to a plane, may come from that limit or from only a slight preference"]}, "run_times": ["structure search with the learned potential PET-MAD, 4 runs (66 to 210 atoms): 332 to 874 s each on 16 vCPUs (AMD EPYC, Intel Xeon).", "r²SCAN relaxation in our DFT code (210 atoms): 212 s on 60 vCPUs (AMD EPYC).", "r²SCAN single point in our DFT code (210 atoms): 727 s on 60 vCPUs (AMD EPYC).", "r²SCAN relaxation in our DFT code, 2 runs (101 to 147 atoms): 113 to 435 s each on 16 vCPUs (AMD EPYC, Intel Xeon).", "r²SCAN single point in our DFT code (147 atoms): 381 s on 60 vCPUs (AMD EPYC).", "r²SCAN single point in our DFT code (101 atoms): 245 s on 16 vCPUs (AMD EPYC)."]}